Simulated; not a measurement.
{"formula": "Mn2CuGe2", "space_group": "Pmma", "property": "relaxed structure and formation energy", "method": {"name": "r²SCAN", "program": "dft", "known_error": "On magnetic metals in our tests, it missed measured formation enthalpies by 0.08 eV per atom and volumes by 2% on average. Its competing phases and elements may have used any of our builds. Put on one zero, their energies agreed within 0.13 meV per atom in nine of ten, but about one magnetic run in fifty ended in another state."}, "notes": ["A learned potential took the relaxation's first steps, and DFT finished it. No distortion of lower symmetry was looked for, except any that an order of spins or orbitals brings, so the crystal may be unstable against one.", "The hull is built from a list of measured and predicted phases of these elements, in the same method. Most of those were relaxed by a learned potential and then loosely by DFT, which in a few left the potential's cell as it was.", "In our tests the cohesive energies of 22 transition metals missed by 0.4 eV per atom on average, and a compound carries its elements' errors in proportion.", "The states at the Fermi level are averaged over about 0.1 eV.", "A label such as Mn1 counts that element's sites, in the structure's order.", "The formation energy is relative to antiferromagnetic δ-Mn (lower in r²SCAN than its usual form), fcc Cu and diamond Ge.", "Our list of phases has no other structure of this formula, so none was compared.", "r²SCAN can give a metal moments that are too large, or that the real one lacks, and can choose the wrong order.", "r²SCAN's large moments on Mn made several metals' volumes over 5% too large in our tests."], "caution": "Some of these results are doubtful; see the notes after them.", "values": {"formation_energy_eV_per_atom": -0.082, "energy_above_hull_meV_per_atom": 52, "cohesive_energy_eV_per_atom": 3.7, "band_gap_eV": 0.0, "states_at_fermi_level_per_eV_per_atom": 0.36, "unenhanced_sommerfeld_coefficient_mJ_per_K2_per_mol_of_atoms": 0.85, "density_g_per_cm3": 7.31, "volume_Å3_per_atom": 14.48, "magnetic_order": "antiferromagnetic", "kind_of_order_is_decided_in_this_method": false, "net_moment_μB_per_formula_unit": 0.0, "dimensions_of_bonding": 3, "is_polar": false, "nearest_neighbours_Å": {"Mn–Ge": 2.42, "Cu–Cu": 2.57}, "neighbours": {"Mn1": "6 Ge (2 at 2.50 and 4 at 2.54 Å) and 4 Mn (2 at 2.57 and 2 at 2.72 Å)", "Mn2": "5 Ge (1 at 2.42, 2 at 2.55 and 2 at 2.58 Å), 4 Cu at 2.63 Å and 2 Mn at 2.72 Å", "Cu": "2 Cu at 2.57 Å, 4 Mn at 2.63 Å and 6 Ge (4 at 2.75 and 2 at 2.94 Å)", "Ge1": "5 Mn (1 at 2.42, 2 at 2.50 and 2 at 2.58 Å) and 4 Cu at 2.75 Å", "Ge2": "6 Mn (4 at 2.54 and 2 at 2.55 Å) and 2 Cu at 2.94 Å"}, "shortest_distances_of_other_pairs_Å": {"Ge–Ge": 3.07}, "lowest_mixture_of_other_formulas": [{"formula": "MnCuGe", "space_group": "P4/nmm", "share_of_atoms": 0.6, "formation_energy_eV_per_atom": -0.119, "structure_is_from": "our own calculations"}, {"formula": "Mn5Ge3", "space_group": "P6_3/mcm", "share_of_atoms": 0.32, "formation_energy_eV_per_atom": -0.193, "structure_is_from": "the Materials Project"}, {"formula": "Ge", "share_of_atoms": 0.08}], "energy_above_that_mixture_meV_per_atom": 52}, "structure": {"cell": {"a": 5.139, "b": 4.05, "c": 6.955}, "sites": [["Mn", "2a", 0, 0, 0], ["Mn", "2e", 0.25, 0, 0.344], ["Cu", "2d", 0, 0.5, 0.5], ["Ge", "2e", 0.25, 0, 0.6924], ["Ge", "2f", 0.25, 0.5, 0.1205]], "relaxed_in": "r²SCAN", "before_relaxation": {"source": "a guess, made by putting other elements into another crystal's structure, and relaxing or resizing it with learned potentials", "space_group": "Pmma", "cell": {"a": 5.099, "b": 4.081, "c": 6.948}, "sites": [["Mn", "2a", 0, 0, 0], ["Mn", "2e", 0.25, 0, 0.3429], ["Cu", "2d", 0, 0.5, 0.5], ["Ge", "2e", 0.25, 0, 0.693], ["Ge", "2f", 0.25, 0.5, 0.1216]]}}, "notes_on_the_results": {"notes": ["The relaxed crystal is itself among the listed phases, one built by analogy with a form of Co₂CuGe₂.", "The magnetic order is undecided, since the lowest states are too close to rank with confidence.", "In its magnetic order, a distortion shifts atoms by up to 0.05 Å, which is averaged out in the structure that is given."]}, "run_times": {"relaxation_and_ground_state": ["The learned potential PET-OMat, first guess at the structure, which DFT may not use (10 atoms): 7 s on 4 vCPUs (Intel Xeon).", "r²SCAN single point, 10 runs (10 atoms): from 11 s (72 k-points, spin-polarised) to 49 s (224 k-points, spin-polarised, light settings) on 4 vCPUs (Intel Xeon), summing to 4.9 min.", "r²SCAN single point, 21 runs (spin-polarised): from 6 s (10 atoms, 224 k-points, light settings) to 91 s (40 atoms, 160 k-points) on 16 vCPUs, summing to 9.1 min.", "r²SCAN relaxation, 8 runs (spin-polarised): from 17 s (10 atoms, 280 k-points, 6 steps) to 1.9 min (40 atoms, 70 k-points, 6 steps) on 16 vCPUs, summing to 7.0 min.", "r²SCAN single point with band energies (40 atoms, 160 k-points, bands at 94 k-points, spin-polarised): 4.3 min on 16 vCPUs (Intel Xeon).", "Together these used 5.7 vCPU-hours."]}}